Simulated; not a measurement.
{"material": "amorphous Ge₂₀S₄₂Te₃₈", "nominal_atomic_percent": {"Ge": 20.0, "S": 42.0, "Te": 38.0}, "how_its_cells_were_made": "A learned potential (a NEP) cooled 6 melts of about 100 atoms (starting temperature 1200 K) at 0.7 K/ps, under 0.3 GPa, and another, PET-MAD, annealed them. VASP, in r²SCAN+rVV10 without spin, then relaxed each glass's atoms and volume at 0 K. The melts were cooled under a load, which was chosen to bring six trial glasses near their measured densities. So fast a quench leaves more disorder than a real glass has, and the composition may really crystallise or unmix.", "caution": "Some of these results are doubtful; see the notes after them.", "cell": "Number 4 of 6. One cell's values scatter about the glass's.", "atoms_in_the_cell": {"Ge": 20, "S": 42, "Te": 38}, "structure": {"method": "A learned potential's quench, last relaxed in r²SCAN+rVV10 by our DFT code.", "cubic_cell_side_angstrom": 14.781, "positions_angstrom": {"Ge": [[6.16, 0.33, 3.44], [0.44, 1.74, 6.31], [13.9, 11.88, 2.56], [1.45, 8.83, 7.48], [0.9, 12.85, 11.91], [9.63, 14.1, 9.38], [14.53, 13.11, 5.76], [1.1, 0.59, 9.78], [2.32, 6.62, 4.82], [0.77, 8.87, 4.0], [3.21, 14.24, 5.22], [6.0, 10.65, 2.06], [4.67, 8.48, 14.5], [1.47, 12.04, 8.67], [6.14, 5.59, 13.43], [14.43, 14.05, 14.74], [8.5, 13.08, 1.7], [2.56, 0.78, 12.9], [11.21, 13.33, 0.79], [6.13, 12.3, 5.32]], "S": [[1.12, 11.06, 10.66], [7.56, 13.88, 4.68], [4.73, 13.45, 6.64], [14.2, 12.47, 7.87], [0.7, 1.12, 14.09], [10.28, 0.12, 11.35], [5.76, 8.46, 1.69], [4.81, 11.16, 3.9], [4.02, 14.52, 3.17], [2.63, 1.49, 5.96], [9.38, 12.88, 14.42], [8.15, 11.01, 2.47], [14.33, 14.34, 10.98], [2.77, 7.33, 14.42], [5.38, 11.72, 0.17], [12.96, 12.02, 4.57], [2.99, 13.45, 12.43], [0.52, 10.18, 2.22], [1.73, 12.6, 4.9], [6.87, 14.56, 1.37], [7.37, 14.07, 9.31], [2.68, 7.05, 7.0], [2.96, 8.5, 3.81], [10.53, 0.44, 7.67], [6.01, 7.78, 12.87], [0.2, 13.77, 2.08], [7.27, 5.31, 0.6], [14.76, 1.99, 8.49], [3.44, 4.78, 4.69], [10.28, 13.94, 2.72], [6.7, 4.46, 11.7], [12.37, 0.09, 14.48], [2.87, 10.58, 7.73], [2.57, 13.99, 8.82], [14.78, 9.65, 5.95], [14.75, 3.76, 5.48], [3.84, 10.53, 14.27], [13.79, 0.37, 5.34], [14.63, 12.09, 13.69], [12.3, 11.39, 1.08], [2.32, 1.98, 11.02], [0.2, 6.7, 4.06]], "Te": [[3.69, 5.48, 10.39], [13.22, 7.2, 0.58], [3.54, 5.04, 13.91], [12.52, 3.47, 11.27], [11.28, 6.96, 9.31], [9.1, 5.85, 10.82], [0.89, 5.4, 9.64], [10.55, 11.72, 8.93], [11.13, 11.0, 11.47], [0.26, 8.03, 9.7], [6.33, 7.62, 8.67], [4.42, 3.84, 8.39], [10.88, 6.35, 12.99], [3.62, 4.61, 2.17], [9.62, 8.54, 14.28], [12.4, 3.72, 4.91], [8.68, 9.85, 12.12], [6.37, 2.78, 4.18], [11.13, 3.85, 0.44], [14.59, 4.95, 14.61], [9.25, 2.49, 7.55], [10.82, 6.68, 2.4], [1.0, 3.66, 1.92], [9.48, 6.41, 6.09], [9.04, 2.55, 4.75], [11.49, 9.06, 3.62], [11.54, 8.3, 6.26], [12.33, 2.3, 2.51], [9.85, 2.52, 11.02], [5.54, 8.77, 6.31], [8.17, 7.0, 3.82], [4.61, 1.8, 14.11], [6.86, 5.15, 7.69], [8.43, 3.18, 0.35], [12.59, 4.61, 8.77], [6.76, 1.42, 10.29], [7.56, 10.65, 6.64], [6.48, 0.29, 12.82]]}}, "density": {"method": "The volume that VASP's r²SCAN+rVV10 gave after the learned potential's quench.", "known_error": "It was about 4% under the measured density in 32 chalcogenide glasses and films.", "g_per_cm3": 3.93}, "thermal_conductivity": {"method": "Calculated by the harmonic theory of Allen and Feldman, in r²SCAN+rVV10 without spin, by our plane-wave PAW DFT code. That relaxed the cell's atoms again at its volume, to 0.003 eV/Å, and found its force constants by perturbation theory, at 300 eV and Γ. They were interpolated to 4×4×4 wavevectors. The long-ranged forces of the Born charges are left out in this cell, where the filled and empty levels at that k-point, which may be a defect's, lie within 0.5 eV, and the levels there are smeared by 0.05 eV. A mode's diffusivity sums its couplings to the others by the heat flux, and we gave that sum's delta function a Gaussian's standard deviation of 0.45 meV, which is four spacings of the lower half of the modes. The modes have Bose–Einstein statistics, and the structure is frozen at every temperature. Anharmonicity, the long free paths of sound waves, any electrons' heat and a film's interfaces are left out.", "known_error": "It usually reads low, and it failed its check on changes. For about 35 chalcogenide glasses and films at room temperature, it gave a median of about 0.75 of the measured value, and 0.6 to 1.15 for eight in ten. Most bulk selenides read about 0.7, as did Ge₂Sb₂Te₅, the best-measured film, while one laboratory's films and two Te-rich glasses mostly read high. It followed the changes among bulk Ge–Ga–Se glasses, but among like tellurides it did worse than assuming none. Other temperatures are unchecked, and many such glasses soften or crystallise below 600 K.", "at_300_k_w_per_m_k": 0.136, "along_x_y_and_z_at_300_k_w_per_m_k": [0.136, 0.111, 0.161], "by_temperature_w_per_m_k": {"100 K": 0.12, "150 K": 0.128, "200 K": 0.132, "250 K": 0.134, "300 K": 0.136, "400 K": 0.137, "500 K": 0.138, "600 K": 0.138}}, "notes_on_the_results": {"caution": ["Some or all of this glass's cells have partly unmixed, into domains about as wide as a cell. So the values can depend on the cell's size, and needn't be a uniform glass's. "]}, "run_times": ["r²SCAN+rVV10 relaxation, perturbation theory and Allen–Feldman sums in our DFT code (100 atoms): 655 s on 16 vCPUs (AMD EPYC)."]}